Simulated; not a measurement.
{"formula": "PdCuAuZn", "space_group": "F-43m", "property": "optical response and colour of a metal", "method": {"name": "r²SCAN", "program": "dft", "known_error": "In our tests on 21 metals, its reflectance near 633 nm missed the measured one by 4 percentage points in the median, but by 19 to 28 in copper, TiN and AuAl₂, and in an earlier test by 38 in VN."}, "notes": ["The spectrum is that of independent particles, without local fields or spin–orbit coupling. The free electrons' damping isn't calculated, but taken as 0.1 eV. The transitions between bands are smeared by 0.1 eV, and their lifetimes, which would smooth peaks and dips, are left out.", "A reflectance is a flat surface's at normal incidence, and the colour is that of its mirror reflection in daylight. They and ε are means over polarisations. The film is free-standing and has that mean ε, and the sunlight is AM1.5G. The sphere is far smaller than the wavelength, and a value for a range is a mean over photon energy.", "r²SCAN puts the filled d bands of Cu and Au too high, so any transitions from them begin too low, in a true metal by some tenths of an eV.", "The lowest plasmon is taken as the first energy at which ε₁ rises through zero with an ε₂ under 2, or under 5 if that zero is sharp."], "values": {"unscreened_plasma_energy_of_free_electrons_eV": 8.2, "lowest_plasmon_eV": null, "interband_onset_eV": null, "reflectance_percent": {"450 nm": 48, "550 nm": 61, "633 nm": 68, "650 nm": 69}, "permittivity_at_633_nm": {"ε1": -9.6, "ε2": 8.9}, "interband_ε2": {"0.5 eV": 23, "0.75 eV": 6.8, "1 eV": 3.4, "1.25 eV": 2.4, "1.5 eV": 2.7, "2 eV": 7.9, "3 eV": 7.0, "5 eV": 5.8}, "plasmonic_quality_−ε1/ε2_at_633_nm": 1.1, "colour_CIELAB": {"L*": 83, "a*": 1, "b*": 13, "C*": 13}, "sunlight_absorbed_by_an_opaque_piece_percent": 24, "daylight_through_a_10_nm_film_percent": 42, "absorption_of_a_small_sphere_in_water_um2_per_um3": {"400 to 700 nm": 31, "700 to 1350 nm": 2.8}, "mean_interband_ε2_from_800_to_2500_nm": 5.6}, "structure": {"cell": {"a": 6.106}, "sites": [["Pd", "4a", 0, 0, 0], ["Cu", "4c", 0.25, 0.25, 0.25], ["Au", "4b", 0.5, 0.5, 0.5], ["Zn", "4d", 0.75, 0.75, 0.75]], "relaxed_in": "r²SCAN", "starting_structure": "a calculated one from the Alexandria database"}, "ground_state": {"method": "r²SCAN", "program": "dft", "energy_above_hull_meV_per_atom": 39, "magnetic_order": "none"}, "notes_on_the_results": {"notes": ["The mean ε₁ first rises through zero at 4.12 eV, but with an ε₂ of 5.5 that is too damped to count as a plasmon. The mean ε has no plasmon up to 24 eV.", "Up to 8 eV, the mean ε₂ of the transitions between bands has local peaks of 8.0 at 2.0 eV and 6.9 at 4.6 eV. It is already over 1 at 0.3 eV, the lowest energy that is looked at, so no onset is given.", "Between 0.5 and 5 eV, a small sphere of it in water absorbs with its most prominent peak at 4.00 eV, where its cross-section for each volume is 59 μm² per μm³ and ε is −0.53 + 5.7i. By 5 eV that cross-section has risen further, to 76. The sphere's plasmon needs ε₁ near −3.5 and a small ε₂."]}, "run_times": {"this_property": ["r²SCAN single point with independent-particle optics (4 atoms, 1,024 k-points, 60 bands, k·p interpolation between the k-points): 24 s on 4 vCPUs (AMD EPYC)."]}}